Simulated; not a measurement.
{"material": "amorphous P₀.₆Zr₀.₄O₂.₃ on 4H-SiC", "family": "amorphous insulators on GaN and silicon carbide", "design": {"channel": "4H-SiC", "host": "P", "guest": "Zr", "share": 0.4, "nitrogen": 0}, "what": "one cell of amorphous P₀.₆Zr₀.₄O₂.₃", "formula": "Zr12O69P18", "method": "Quenched from the melt with the learned potential PET-MAD, which also gave the vibrations, and relaxed with its cell in r²SCAN (our DFT code). The gap with vibrations is from one snapshot, so its difference from the gap at rest is noisy. A gap is at Γ. It passes over one filled level for every 20 anions, and up to as many empty ones that are spread over fewer than ten atoms. The optical permittivity is from r²SCAN in VASP.", "check_against_measurements": {"summary": "Barriers for holes were compared with 18 photoemission values from three groups, mostly of simple oxides on GaN. A change of insulator within one group's values was 0.63 eV off, against 1.03 eV for predicting no change, but among the metal oxides alone it was hardly better than predicting no change. Barriers for electrons failed the same check (1.6 eV off, no better than no change), and oxynitrides, the interface's own dipole and the other properties are unchecked.", "properties": {"barrier for holes": {"bar": "missed, with an error in a change of 0.63 eV, where 0.5 was allowed and predicting no change gives 1.03", "least_change_taken_as_resolved": "0.65 eV"}}, "failed": {"barrier for electrons": "an error in a change of 1.63 eV, against a bar of 0.50 and 1.60 for predicting no change"}}, "known_limit": "Against 12 measured cases on GaN and SiC, ten of this method's conduction edges were within about 0.8 eV, as often high as low. MgO's was about 3 eV too low, and that of an oxide of Al and Ti 1.5 eV too high. So a change in the barrier for electrons between insulators was no better than predicting none.", "caveats": ["By our own rule, a cell is partly crystallised if its cations' strongest Bragg peak is over half a perfect crystal's. Glassy ones have 0.15 to 0.4 of it, and some lie between.", "The hybrid's gaps of these glasses can miss those of real films by about 2 eV either way. Silica's is 9.9 eV against a measured 8.9 (Afanas'ev and Stesmans, 2000), and MgO's barriers on GaN are 2.3 eV for holes and 0.1 for electrons, against a measured 1.2 and 2.8 (Supardan and colleagues, 2019)."], "quench_ps": 13.8, "partly_crystallised": false, "density_g_cm3": 3.001, "optical_permittivity_zz": 2.763, "gap_ev": {"r2scan": 4.62, "hse06": 5.768, "dielectric_dependent_pbe0": 7.695, "dielectric_dependent_pbe0_with_vibrations": 7.371}, "cations": {"P": {"anions_around": 4.0, "median_bond_angstrom": 1.525}, "Zr": {"anions_around": 5.833, "median_bond_angstrom": 2.071}}, "largest_force_left_ev_angstrom": 0.046, "structure_from_learned_potential": {"lattice_angstrom": [[11.512, 0.0, 0.0], [0.0, 11.512, 0.0], [0.0, 0.0, 11.512]], "sites_fractional": [["P", 0.7513, 0.428, 0.0192], ["P", 0.2853, 0.705, 0.9878], ["P", 0.5075, 0.442, 0.4586], ["Zr", 0.0456, 0.11, 0.2068], ["Zr", 0.0775, 0.7811, 0.1821], ["O", 0.3556, 0.9095, 0.6511], ["O", 0.4051, 0.145, 0.1403], ["P", 0.788, 0.1792, 0.5527], ["O", 0.0337, 0.6078, 0.0676], ["O", 0.1694, 0.8176, 0.5826], ["O", 0.6191, 0.6811, 0.8575], ["O", 0.9602, 0.3626, 0.4356], ["O", 0.1951, 0.6883, 0.89], ["P", 0.8421, 0.8097, 0.0756], ["O", 0.5639, 0.8769, 0.3421], ["O", 0.8046, 0.6748, 0.0798], ["O", 0.1682, 0.4888, 0.4897], ["O", 0.1862, 0.7812, 0.3222], ["O", 0.7598, 0.3063, 0.5732], ["O", 0.1486, 0.4331, 0.7247], ["O", 0.0042, 0.5255, 0.8457], ["O", 0.0909, 0.399, 0.0337], ["P", 0.3169, 0.7999, 0.3269], ["O", 0.4846, 0.1515, 0.5916], ["Zr", 0.4907, 0.0097, 0.2286], ["O", 0.8765, 0.8353, 0.2026], ["Zr", 0.7885, 0.4792, 0.5649], ["Zr", 0.0482, 0.5163, 0.373], ["O", 0.1118, 0.265, 0.5644], ["O", 0.9239, 0.1674, 0.5269], ["O", 0.5872, 0.9325, 0.5525], ["O", 0.8827, 0.0775, 0.2815], ["O", 0.0164, 0.7494, 0.7102], ["O", 0.6675, 0.066, 0.2411], ["O", 0.8354, 0.6769, 0.853], ["Zr", 0.2545, 0.378, 0.5894], ["Zr", 0.8573, 0.7413, 0.3874], ["O", 0.7165, 0.3075, 0.0218], ["O", 0.3483, 0.912, 0.2654], ["O", 0.4636, 0.4793, 0.3397], ["Zr", 0.5614, 0.8277, 0.9614], ["O", 0.6973, 0.4986, 0.1264], ["O", 0.2386, 0.0077, 0.4883], ["O", 0.9626, 0.8166, 0.5095], ["P", 0.7624, 0.0633, 0.3285], ["P", 0.7245, 0.612, 0.8277], ["Zr", 0.0769, 0.2406, 0.9538], ["O", 0.4076, 0.1023, 0.819], ["P", 0.323, 0.2005, 0.8367], ["O", 0.3235, 0.5904, 0.0451], ["O", 0.9787, 0.1524, 0.0535], ["P", 0.4476, 0.2005, 0.4747], ["O", 0.4171, 0.4603, 0.5537], ["O", 0.7266, 0.6528, 0.2788], ["O", 0.346, 0.8124, 0.4618], ["O", 0.5349, 0.3065, 0.4494], ["O", 0.572, 0.9235, 0.821], ["Zr", 0.4984, 0.0026, 0.6936], ["Zr", 0.3435, 0.529, 0.213], ["O", 0.3514, 0.2629, 0.9607], ["O", 0.8812, 0.5824, 0.4604], ["O", 0.7361, 0.1584, 0.4229], ["O", 0.7444, 0.8729, 0.0201], ["O", 0.5877, 0.6878, 0.1061], ["O", 0.6986, 0.7614, 0.4796], ["P", 0.0215, 0.2495, 0.4721], ["O", 0.1972, 0.1986, 0.1051], ["P", 0.6949, 0.6342, 0.1545], ["O", 0.6262, 0.4938, 0.4868], ["O", 0.9971, 0.6758, 0.3022], ["O", 0.5198, 0.9386, 0.0804], ["O", 0.3808, 0.6946, 0.2811], ["O", 0.1982, 0.1562, 0.8581], ["O", 0.8853, 0.4511, 0.024], ["O", 0.7234, 0.5634, 0.7044], ["O", 0.0235, 0.9655, 0.6671], ["O", 0.3459, 0.3556, 0.1527], ["O", 0.9601, 0.811, 0.01], ["P", 0.0036, 0.4809, 0.0909], ["P", 0.0363, 0.8488, 0.6189], ["P", 0.2734, 0.9002, 0.5456], ["O", 0.7443, 0.0959, 0.6375], ["O", 0.4652, 0.1165, 0.3769], ["O", 0.7157, 0.4946, 0.9055], ["O", 0.0718, 0.1924, 0.3633], ["O", 0.9368, 0.4473, 0.6584], ["O", 0.76, 0.9444, 0.402], ["O", 0.1891, 0.5297, 0.2627], ["P", 0.3271, 0.2391, 0.0961], ["P", 0.0216, 0.4278, 0.7571], ["O", 0.0853, 0.9529, 0.1949], ["P", 0.6392, 0.8746, 0.4485], ["O", 0.3277, 0.255, 0.4796], ["Zr", 0.0168, 0.6923, 0.8717], ["O", 0.3915, 0.7692, 0.9434], ["O", 0.3287, 0.292, 0.7442], ["O", 0.9913, 0.3127, 0.8189], ["O", 0.9784, 0.4475, 0.2152], ["O", 0.2198, 0.7771, 0.0807]]}, "structure_after_r2scan": {"lattice_angstrom": [[11.226, -0.263, 0.186], [-0.263, 11.927, 0.099], [0.186, 0.099, 11.399]], "sites_fractional": [["P", 0.7451, 0.4144, 0.0293], ["P", 0.2832, 0.7132, 0.984], ["P", 0.5125, 0.4402, 0.4547], ["Zr", 0.0622, 0.1112, 0.2156], ["Zr", 0.0715, 0.788, 0.1884], ["O", 0.3581, 0.9398, 0.6388], ["O", 0.4286, 0.1659, 0.1259], ["P", 0.7693, 0.1814, 0.5522], ["O", 0.0298, 0.5988, 0.0624], ["O", 0.171, 0.8299, 0.5871], ["O", 0.6125, 0.6777, 0.8726], ["O", 0.9633, 0.3526, 0.436], ["O", 0.1986, 0.6895, 0.8836], ["P", 0.8272, 0.7861, 0.0909], ["O", 0.573, 0.8928, 0.3139], ["O", 0.7793, 0.6576, 0.0943], ["O", 0.166, 0.479, 0.497], ["O", 0.1848, 0.787, 0.3227], ["O", 0.7443, 0.2992, 0.5888], ["O", 0.155, 0.4203, 0.7355], ["O", 0.0069, 0.5246, 0.8402], ["O", 0.097, 0.401, 0.0338], ["P", 0.3194, 0.8101, 0.3221], ["O", 0.4803, 0.1604, 0.5708], ["Zr", 0.4948, 0.0233, 0.2079], ["O", 0.8607, 0.8128, 0.2177], ["Zr", 0.7853, 0.4664, 0.587], ["Zr", 0.0578, 0.5083, 0.3707], ["O", 0.1022, 0.2582, 0.5777], ["O", 0.9077, 0.1662, 0.5359], ["O", 0.5753, 0.9357, 0.5293], ["O", 0.8859, 0.1099, 0.2752], ["O", 0.0146, 0.7609, 0.7246], ["O", 0.6696, 0.0919, 0.2298], ["O", 0.8318, 0.6625, 0.868], ["Zr", 0.2527, 0.3696, 0.5896], ["Zr", 0.8559, 0.711, 0.3993], ["O", 0.706, 0.2982, 0.0186], ["O", 0.3508, 0.9169, 0.2505], ["O", 0.4745, 0.4949, 0.3423], ["Zr", 0.5652, 0.8425, 0.9419], ["O", 0.7053, 0.467, 0.1513], ["O", 0.2324, 0.0096, 0.4692], ["O", 0.9616, 0.7937, 0.5151], ["P", 0.7612, 0.0886, 0.3209], ["P", 0.7136, 0.6032, 0.8466], ["Zr", 0.0938, 0.2451, 0.9588], ["O", 0.4313, 0.117, 0.8131], ["P", 0.3419, 0.2063, 0.8315], ["O", 0.3223, 0.6065, 0.0442], ["O", 0.9973, 0.1518, 0.0615], ["P", 0.4394, 0.2062, 0.4546], ["O", 0.4201, 0.4491, 0.5536], ["O", 0.7236, 0.6157, 0.3018], ["O", 0.3496, 0.8299, 0.4558], ["O", 0.5307, 0.3123, 0.424], ["O", 0.5823, 0.9289, 0.7997], ["Zr", 0.518, 0.0232, 0.6747], ["Zr", 0.3679, 0.5451, 0.2068], ["O", 0.369, 0.2773, 0.95], ["O", 0.8847, 0.5647, 0.4776], ["O", 0.7279, 0.1766, 0.4186], ["O", 0.7345, 0.8504, 0.0327], ["O", 0.5596, 0.6189, 0.1451], ["O", 0.7008, 0.7844, 0.454], ["P", 0.0175, 0.2447, 0.4793], ["O", 0.2163, 0.2141, 0.1101], ["P", 0.6818, 0.5943, 0.1813], ["O", 0.6345, 0.4838, 0.493], ["O", 0.9994, 0.6645, 0.3028], ["O", 0.5244, 0.952, 0.0596], ["O", 0.3824, 0.7083, 0.2799], ["O", 0.2141, 0.1582, 0.8618], ["O", 0.8833, 0.4397, 0.0224], ["O", 0.7148, 0.5516, 0.724], ["O", 0.004, 0.9617, 0.6466], ["O", 0.3731, 0.3722, 0.1415], ["O", 0.95, 0.7924, 0.0236], ["P", 0.0036, 0.4747, 0.0889], ["P", 0.0309, 0.8465, 0.619], ["P", 0.2745, 0.9154, 0.5375], ["O", 0.7091, 0.0942, 0.6302], ["O", 0.4547, 0.1242, 0.3579], ["O", 0.6952, 0.4947, 0.9326], ["O", 0.0757, 0.186, 0.376], ["O", 0.9373, 0.428, 0.6673], ["O", 0.7588, 0.9757, 0.3944], ["O", 0.2063, 0.5259, 0.2664], ["P", 0.35, 0.258, 0.0898], ["P", 0.023, 0.42, 0.7671], ["O", 0.0728, 0.9537, 0.2039], ["P", 0.6416, 0.8923, 0.4247], ["O", 0.3181, 0.2567, 0.4658], ["Zr", 0.0157, 0.684, 0.8801], ["O", 0.392, 0.7832, 0.9387], ["O", 0.3429, 0.2919, 0.7337], ["O", 0.9877, 0.312, 0.8384], ["O", 0.9781, 0.4439, 0.2163], ["O", 0.2094, 0.7813, 0.0734]]}, "run_times": ["r²SCAN and HSE06 on the channel's crystal in our DFT code (8 atoms): 8 s on 16 vCPUs (Intel Xeon).", "melt, quench and vibrations of the glass with PET-MAD, 6 runs (99 atoms): 1,820 to 2,513 s each on 4 vCPUs (AMD EPYC).", "r²SCAN relaxation of the glass in our DFT code, 6 runs (99 atoms): 142 to 941 s each on 16 vCPUs (AMD EPYC, Intel Xeon).", "levels of the glass in our DFT code, once with HSE06 and twice with dielectric-dependent PBE0, 6 runs (99 atoms): 174 to 318 s each on 16 vCPUs (AMD EPYC).", "melt and quench of the insulator on the channel with PET-MAD, 10 runs (279 atoms): 937 to 1,573 s each on 16 vCPUs (AMD EPYC, Intel Xeon).", "r²SCAN relaxation of the stack in our DFT code, 10 runs (375 atoms): 216 to 715 s each on 16 vCPUs (Intel Xeon)."]}